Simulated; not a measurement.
{"formula": "KGdTeSe", "space_group": "R3m", "property": "refractive index and optical absorption", "method": {"name": "r²SCAN+rVV10 by independent particles, moved to HSE06's gap, without excitons, local fields, phonons or spin–orbit coupling", "program": "dft", "known_error": "We have no test on magnets, and in our tests on 54 other crystals with direct gaps over 1.2 eV, it missed the refractive index measured below the gap by 3% on average."}, "notes": ["In a magnet one shift for all transitions is crude, and those within an ion's own shell, which colour many such crystals, are missing. If p, d or f levels of Te form a band edge, spin–orbit coupling mixes them, which can brighten a weak or forbidden transition, though not one that parity forbids, and can shrink the spread between polarisations. r²SCAN+rVV10 misplaces the f levels of Gd, so the transitions from or to them are unreliable.", "The onsets share the error of HSE06's gap. In our tests on 150 semiconductors to which it gave 1 to 4 eV, HSE06 missed the measured gap by 0.3 eV on average, and was up to about 1 eV too narrow in ionic ones.", "The remaining notes are on the crystal's structure and ground state.", "The gap in r²SCAN+rVV10 is typically 20 to 30% too narrow, by our tests.", "With spin–orbit coupling a gap in r²SCAN+rVV10 is usually too narrow, so it needn't be nearer the real one than the gap without.", "r²SCAN+rVV10 can choose the wrong magnetic order, or give one to a crystal that really has none."], "caution": "Some of these results are doubtful; see the notes after them.", "structure": {"cell": {"a": 4.352, "c": 23.537}, "sites": [["K", "3a", 0, 0, 0], ["Gd", "3a", 0, 0, 0.4893], ["Te", "3a", 0, 0, 0.233], ["Se", "3a", 0, 0, 0.7588]], "relaxed_in": "r²SCAN+rVV10", "starting_structure": "a calculated one from the Open Quantum Materials Database"}, "values": {"refractive_index_at_long_wavelengths": 2.43, "electronic_permittivity": 5.92, "refractive_index_at_589_nm": 2.71, "refractive_index_at_589_nm_by_polarisation": {"across c": 2.81, "along c": 2.5}, "birefringence_at_long_wavelengths": 0.17, "birefringence_at_589_nm": 0.338, "abbe_number": null, "onset_of_direct_absorption_at_1_per_μm_eV": 2.41, "onset_above_band_gap_eV": 0.34, "onset_of_direct_absorption_at_10_per_μm_eV": 2.87, "direct_absorption_at_589_nm_per_μm": 0, "efficiency_of_an_ideal_solar_cell_0.5_μm_thick_by_direct_absorption_percent": 12.7}, "ground_state": {"method": "r²SCAN+rVV10", "program": "dft", "energy_above_hull_meV_per_atom": 13, "magnetic_order": "antiferromagnetic"}, "notes_on_the_results": {"notes": ["Every transition is moved up by 0.37 eV, which makes the least direct gap 2.19 eV, as in HSE06. The band gap in HSE06 is 2.08 eV, and without phonons nothing is absorbed between the two.", "The transition across r²SCAN+rVV10's least direct gap is weak: its Kane energy 2|p|²/m is 0.21 eV, as a mean over polarisations (0.31 across c and 0.00 along c). That is summed over the 2 transitions within about 0.03 eV of the lowest. The first transition at that point whose mean Kane energy is 1 eV or more lies 0.65 eV higher.", "Some polarisation reaches 1 per μm at 2.26 eV, and at 2.90 eV all of them do, a spread of 0.63 eV. By axis, it is first reached at 2.36 eV across c and 2.90 eV along c.", "Up to 9 eV, the mean ε₂, smoothed by 0.1 eV, has peaks of 8.1 at 3.4 eV and 7.7 at 6.4 eV.", "The mean index rises by 0.3338 from 656 to 486 nm, for an Abbe number of 5.1, which doesn't count, since the crystal absorbs at or near those wavelengths.", "Sunlight (AM1.5G) offers 13.0 mA/cm² above the band gap of 2.08 eV, of which a film 500 nm thick on a mirror, with no reflection at its front, absorbs 7.8 by direct transitions. With only the radiative loss of a perfect absorber with that gap, a film's efficiency would be 12.7%.", "The order of its spins splits polarisations that the given structure makes alike, so the spread of the onsets is unsure, and the birefringence may owe something to that order.", "Spin–orbit coupling, which is left out, narrows the band gap by an estimated 0.23 eV, and may move the onsets by as much. The absorption at 589 nm could then be much stronger."]}, "run_times": {"this_property": ["HSE06 single point with band energies (8 atoms, 30 k-points, bands at 6 k-points, spin-polarised): 33 s on 16 vCPUs (AMD EPYC).", "PBEsol+U single point (8 atoms, 12 k-points, spin-polarised): 10 s on 4 vCPUs (Intel Xeon).", "HSE06 single point (8 atoms, 30 k-points, spin-polarised): 17 s on 16 vCPUs (Intel Xeon).", "r²SCAN+rVV10 single point with independent-particle optics (8 atoms, 196 k-points, 128 bands, k·p interpolation between the k-points, spin-polarised): 39 s on 16 vCPUs (AMD EPYC).", "r²SCAN+rVV10 single point with independent-particle optics (8 atoms, 196 k-points, 1 k-point for the optics, 41 empty bands, spin-polarised): 67 s on 16 vCPUs (Intel Xeon).", "Together these used 42 vCPU-minutes."]}}